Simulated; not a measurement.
{"formula": "In2O3", "space_group": "Ia-3", "property": "a dopant's or impurity's charge states, levels and formation energy", "of": {"defect": "Nb on In's site", "site": ["In", "24d", 0.2839, 0, 0.25]}, "series": ["Guests on In's site in In2O3 (Ia-3)", "Nb on In's site in different crystals"], "results": {"r²SCAN": {"method": {"name": "r²SCAN supercell at one k-point, searched from several starting structures in PBEsol, corrected for its size, and set against HSE06's band edges, with the energies of the states that are stable or nearly so from a larger supercell of 160 atoms", "program": "VASP 6.6.1 for the supercells and the alignment of the band edges, and our DFT code for the host's permittivities, gap in HSE06 and competing phases, with our own scripts for the search, the relaxations and the size correction", "known_error": "As it's run here, against 33 measured levels of 4d and 5d metals on a site (21 in Si or Ge), this method was 0.18 eV off on average, or 14% of the gap (35% at worst), and mostly too high, where guessing mid-gap is 26% off. Any that it didn't find in the gap (5) count as at its edge. That passed our mark. The tests of the method as it's run here weren't blind: the calculation, and our rules for which values count, were refined after results on those cases had been seen, though nothing was fitted to them. Formation energies were checked only for 8 interstitial 3d metals in Si, and were 0.43 eV (16%) from measured ones on average, and mostly too low.", "formation_energies": "They are VASP's, all raised by 0.06 eV, which is our DFT code's difference from it on single points at a charge of +2, each with its own elements. That is because VASP's PAW files here are lighter."}, "values": {"host_band_gap_in_HSE06_eV": 2.6, "stable_charges": [2, 1, 0], "further_charges_may_be_stable": true, "transition_levels": [{"charges": "+2/+1", "rests_on": "a hydrogen-like model with r²SCAN's band mass", "above_valence_band_eV": 2.5, "below_conduction_band_eV": 0.1, "kind": "shallow donor"}, {"charges": "+1/0", "rests_on": "a hydrogen-like model with r²SCAN's band mass", "above_valence_band_eV": 2.58, "below_conduction_band_eV": 0.03, "kind": "shallow donor"}], "formation_energy_with_fermi_level_at_valence_band_top_eV": {"+2": -5.52, "+1": -3.02, "0": -0.44}, "formation_energy_with_fermi_level_in_mid_gap_eV": -2.92, "growth_for_these_energies": {"favours_the_defect": "most", "chemical_potentials_from_elements_at_0_K_eV": {"Nb": -2.75, "In": -0.02}, "in_equilibrium_with": ["solid InO from Alexandria", "solid InNbO₄ from the Materials Project"]}}, "bader_charges": {"method": "Bader's partition of r²SCAN's density in our DFT code, on VASP's structures and spins, in units of e. They are usually much smaller than formal charges.", "by_the_cell's_charge": {"+2": {"guest": 2.86, "atom_that_it_replaces": 1.95, "nearest_neighbours": [{"element": "O", "count": 6, "mean_charge": -1.27, "in_the_perfect_crystal": -1.3}]}}}, "second_code": {"method": "Our DFT code repeated the stable states in r²SCAN as single points on VASP's structures and spins, with its own PAW files and its own energies of the elements. It then searched each for a lower electronic state, with the spin free and the atoms held. The structures, the band edges, any change in a larger supercell and any hydrogen-like estimate are taken from the first calculation, so those aren't checked.", "formation_energy_from_the_elements_in_mid_gap": {"VASP_eV": -5.7, "dft_eV": -5.64, "difference_as_percent": 1.1}, "search_by_charge": {"+2": "It found no state more than 0.05 eV lower."}}}, "HSE06": {"method": {"name": "HSE06 supercell at one k-point, with the atoms relaxed from where r²SCAN left them after a search in PBEsol, and corrected for its size, with r²SCAN's changes of energy in a larger supercell of 160 atoms", "program": "Our DFT code, after the semilocal runs in VASP 6.6.1, with our own scripts for the search, the relaxations and the size correction", "known_error": "As it's run here, against 33 measured levels of 4d and 5d metals on a site (21 in Si or Ge), this method was 0.12 eV off on average, or 10% of the gap (32% at worst), and mostly too high, where guessing mid-gap is 26% off. Any that it didn't find in the gap (6) count as at its edge. That passed our mark. The tests of the method as it's run here weren't blind: the calculation, and our rules for which values count, were refined after results on those cases had been seen, though nothing was fitted to them."}, "values": {"host_band_gap_eV": 2.61, "stable_charges": [2, 1, 0], "further_charges_may_be_stable": true, "transition_levels": [{"charges": "+2/+1", "rests_on": "a hydrogen-like model with r²SCAN's band mass", "above_valence_band_eV": 2.51, "below_conduction_band_eV": 0.1, "kind": "shallow donor"}, {"charges": "+1/0", "rests_on": "a hydrogen-like model with r²SCAN's band mass", "above_valence_band_eV": 2.58, "below_conduction_band_eV": 0.03, "kind": "shallow donor"}]}}, "DD-RSH-CAM": {"method": {"name": "DD-RSH-CAM supercell at one k-point, with the atoms relaxed from where r²SCAN left them after a search in PBEsol, and corrected for its size, with r²SCAN's changes of energy in a larger supercell of 160 atoms", "program": "Our DFT code, after the semilocal runs in VASP 6.6.1, with our own scripts for the search, the relaxations and the size correction", "known_error": "As it's run here, against 31 measured levels of 4d and 5d metals on a site (21 in Si or Ge), this method was 0.17 eV off on average, or 13% of the gap (32% at worst), and mostly too high, where guessing mid-gap is 25% off. Any that it didn't find in the gap (6) count as at its edge. That passed our mark. It gave no value for 2 more. The tests of the method as it's run here weren't blind: the calculation, and our rules for which values count, were refined after results on those cases had been seen, though nothing was fitted to them."}, "values": {"host_band_gap_eV": 3.68, "stable_charges": [2, 1, 0], "further_charges_may_be_stable": true, "transition_levels": [{"charges": "+2/+1", "rests_on": "a hydrogen-like model with r²SCAN's band mass", "above_valence_band_eV": 3.58, "below_conduction_band_eV": 0.1, "kind": "shallow donor"}, {"charges": "+1/0", "rests_on": "a hydrogen-like model with r²SCAN's band mass", "above_valence_band_eV": 3.65, "below_conduction_band_eV": 0.03, "kind": "shallow donor"}]}}}, "agreement": "The functionals r²SCAN, HSE06 and DD-RSH-CAM agree that this defect can turn positive (a donor level), and that it is stable at a charge of +2, +1 and 0. A level counts here however deep it is, and needn't dope the crystal. Further charges may be stable in each. Of the levels that can be compared, (+2/+1) differs most: r²SCAN, HSE06 and DD-RSH-CAM make it shallow by the same hydrogen-like model, and differ by 1% of the gap. These results aren't independent: the hybrids start from r²SCAN's structures and spins, or from each other's, and try no other charge, and r²SCAN takes HSE06's band edges.", "formation_energy_from_the_elements_in_mid_gap": {"about": "The guest comes from its element at 0 K, and any atom that it replaces returns to its own, so no compound limits their chemical potentials. The Fermi level is in the middle of HSE06's gap, and each method has its own lowest charge there. The elements have r²SCAN's structures and magnetic orders in each method, but for weak moments and moves worth under 0.05 eV, and any change that r²SCAN found in a larger supercell is added in each. Unless it's noted otherwise, the r²SCAN and rev-vdW-DF2 values are VASP's, shifted by our DFT code's difference from it on single points in r²SCAN. The HSE06 value comes from the same code and supercells as its levels, with no dispersion forces. The rev-vdW-DF2 value comes from single points in VASP on r²SCAN's structures and spins, at each charge within 0.5 eV of the lowest in r²SCAN. HSE06's and rev-vdW-DF2's formation energies haven't been checked against measurements. HSE06's value rests on elemental Nb, and a hybrid is poorly suited to a metal with partly filled d bands.", "r²SCAN": {"program": "VASP, shifted towards our DFT code", "charge": 2, "energy_eV": -5.64}, "HSE06": {"program": "our DFT code", "charge": 2, "energy_eV": -5.79, "by_charge_with_fermi_level_at_valence_band_top_eV": {"+2": -8.39}}, "rev-vdW-DF2": {"program": "VASP, shifted towards our DFT code", "charge": 2, "energy_eV": -5.65}, "agreement": {"on_the_sign": "they agree", "spread_eV": 0.15, "spread_as_percent_of_the_mean_size": 3}}, "explaining_quantities": {"about": "These are for the first supercell, and the charges that came out stable, except those whose energy is only an estimate. Each functional relaxes from the last one's structure, and stops once it's predicted to gain under 8 meV more (16 in r²SCAN, after its first step), so distances may be a few hundredths of an Å off its own minimum, or still the last one's. One k-point can split bonds that should be equal, by as much as 6% for a soft centre in a narrow gap, and so a splitting of that size doesn't show a real distortion. A guest's move off its site may be false too. Orbitals are Kohn–Sham ones at the supercell's one k-point, which misses the band edges, and count from that functional's own valence-band top with no correction for the cell's charge, so they aren't transition levels. The nearest atoms needn't all be bonded.", "host_band_edges_on_r²SCAN's_structure_with_the_mean_potentials_aligned": {"r²SCAN": {"valence_band_top_eV": 0.0, "conduction_band_bottom_eV": 1.66}, "HSE06": {"valence_band_top_eV": -0.75, "conduction_band_bottom_eV": 1.85}}, "host_static_permittivity_in_r²SCAN_principal_values": [10.5, 10.5, 10.5], "r²SCAN": {"moments_and_shares": "within VASP's atomic spheres", "nearest_atoms_of_the_replaced_atom_Å": {"O": [2.14, 2.14, 2.21, 2.21, 2.23, 2.23]}, "by_charge": {"+2": {"nearest_atoms_Å": {"O": [1.96, 1.96, 1.97, 1.97, 2.14, 2.14]}, "guest_off_its_site_Å": 0.02, "largest_move_of_a_host_atom_Å": 0.25, "the_cell's_moment_μB": 0, "highest_filled_orbital": {"eV": -0.1, "percent_on_the_guest": 0}, "lowest_empty_orbital": {"eV": 2.52, "percent_on_the_guest": 1}}}}, "HSE06": {"moments_and_shares": "Hirshfeld's and Voronoi's, in our DFT code", "nearest_atoms_of_the_replaced_atom_Å": {"O": [2.14, 2.14, 2.2, 2.21, 2.22, 2.23]}, "by_charge": {"+2": {"nearest_atoms_Å": {"O": [1.94, 1.94, 1.96, 1.96, 2.14, 2.14]}, "guest_off_its_site_Å": 0.03, "largest_move_of_a_host_atom_Å": 0.27, "the_cell's_moment_μB": 0, "highest_filled_orbital": {"eV": -0.1, "percent_on_the_guest": 0}, "lowest_empty_orbital": {"eV": 3.47, "percent_on_the_guest": 1}}}}, "DD-RSH-CAM": {"moments_and_shares": "Hirshfeld's and Voronoi's, in our DFT code", "nearest_atoms_of_the_replaced_atom_Å": {"O": [2.14, 2.14, 2.21, 2.21, 2.22, 2.22]}, "by_charge": {"+2": {"nearest_atoms_Å": {"O": [1.93, 1.93, 1.95, 1.95, 2.12, 2.12]}, "guest_off_its_site_Å": 0.02, "largest_move_of_a_host_atom_Å": 0.27, "the_cell's_moment_μB": 0, "highest_filled_orbital": {"eV": -0.1, "percent_on_the_guest": 0}, "lowest_empty_orbital": {"eV": 4.58, "percent_on_the_guest": 0}}}}}, "structure": {"host": {"relaxed_in": "r²SCAN", "relaxed_by": "our DFT code", "cell": {"a": 10.157}, "sites": [["In", "8a", 0, 0, 0], ["In", "24d", 0.2839, 0, 0.25], ["O", "48e", 0.0954, 0.1401, 0.6322]], "starting_structure": "a measured one from the Crystallography Open Database"}, "defect_in_r²SCAN": {"supercell_vectors_Å": [[0.0, 0.0, -10.157], [0.0, 10.157, 0.0], [10.157, 0.0, 0.0]], "the_16_nearest_atoms_from_the_guest_by_charge_Å": {"+2": [["O", -1.44, -0.86, -1.01], ["O", -1.44, 0.86, 1.01], ["O", 0.64, -1.21, 1.42], ["O", 0.65, 1.21, -1.42], ["O", 1.18, -1.38, -1.14], ["O", 1.18, 1.38, 1.14], ["In", 2.24, 0.02, 2.55], ["In", 2.24, -0.02, -2.55], ["In", 2.24, -2.56, 0.31], ["In", 2.24, 2.56, -0.32], ["In", -0.32, 2.22, 2.58], ["In", -0.32, -2.22, -2.58], ["O", 3.51, -0.97, 1.11], ["O", 3.51, 0.97, -1.11], ["In", -2.89, -0.01, 2.57], ["In", -2.89, 0.01, -2.57]]}}}, "notes": {"on all the methods": ["Charges from +2 to 0 were calculated, in a supercell of 80 atoms whose images lie 10.2 Å apart. There, at one mean-value k-point, away from Γ, VASP relaxed 26 defect structures with PBEsol, and then, with r²SCAN, the best at each charge that the defect held. A relaxation stops, often at its first step in the second functional, once it is predicted to gain under 4 meV more in the first or 8 meV in the second (16 after its first step), and that gain is counted. One that runs out of steps may have up to 50 meV left. The size correction (after Kumagai and Oba) uses a static permittivity of 10.5. Of the structures in PBEsol, 4 began from random distortions on the reported site, at a charge of +2. Where PBEsol left other forms near the best there, the lowest few were relaxed in r²SCAN too. That stage found no clearly lower state that is counted. Each of two sites of In had its own search through the charges. The numbers here are for the site In2, on which the defect costs least in r²SCAN, to within 0.05 eV, at a charge of +2.", "The levels on the other site are only for information, and are from r²SCAN's energies in the first supercell, counted from HSE06's valence-band top. On In1 it costs 0.34 eV more in mid-gap, and has (+2/+1) shallow, about 0.1 eV from the conduction-band bottom by a hydrogen-like model; (+1/0) shallow, about 0.026 eV from the conduction-band bottom by a hydrogen-like model.", "Only the nearest neighbours are listed, so longer bonds may be left out.", "An element's sites are numbered in the order in which the structure lists them.", "Every value leaves out spin–orbit coupling, which in r²SCAN hardly changes the host's gap.", "The host was relaxed with its symmetry kept. On a coarser k-mesh that both codes took, VASP's gap with the supercell's PAW files differs from our DFT code's in HSE06 by +0.003 eV (+0.1%), and in DD-RSH-CAM by −0.003 eV (−0.1%).", "DD-RSH-CAM's share of exact exchange comes from the electronic permittivity in r²SCAN, and wasn't made self-consistent. Fitted to the screening in the random-phase approximation on r²SCAN's bands, its inverse range is 1.40 Å⁻¹.", "The search can still miss a lower structure. In 91 settled defects of a random sample, twelve further random starting structures at each charge that they held lowered the least energy at some Fermi level by over 0.1 eV in 11, in r²SCAN's first supercell. The median of those falls was 0.4 eV (17% of the gap), and the largest 1.9 eV. Counting unstable charges too, 27 of 424 states fell by over 0.1 eV. This record's values include no such further random structures.", "To scale any error here, 0.1 eV is 3.8% of this crystal's gap in HSE06. The tests and other runs of ours that the methods' notes cite mostly used earlier builds of the programs."], "on r²SCAN": ["Its formation energy is below zero at every Fermi level, so either the crystal takes up this defect in bulk, or a competing phase that would limit it isn't listed.", "Aligned by the mean electrostatic potential, HSE06's valence-band top lies 0.75 eV below r²SCAN's, and its conduction-band bottom 0.19 eV above r²SCAN's, whose gap is 1.66 eV with the supercell's settings. Unless it is said below, a deep level stays put while those edges move, so its depth changes by that edge's shift.", "With r²SCAN, VASP also relaxed the states that are stable or nearly so in a larger supercell, of 160 atoms whose images lie 14.4 Å apart, and corrected them likewise. That changed their energies by −0.02 eV at +2. The results include those changes, while the structures are the first cell's. Any other charge takes the change of the nearest one that was repeated. Counting from the valence-band top, the first cell alone gave (+2/+1) shallow, about 0.1 eV from the conduction-band bottom by a hydrogen-like model; (+1/0) shallow, about 0.026 eV from the conduction-band bottom by a hydrogen-like model.", "The level (+2/+1) is shallow: no deeper state of its electron was found by a search that began in PBEsol, and a hydrogen-like model with a calculated band mass of 0.21 free-electron masses binds it by roughly 0.1 eV. The level (+1/0) is shallow: no deeper state of its electron was found by a search that began in PBEsol, and a hydrogen-like model with a calculated band mass of 0.21 free-electron masses binds it by roughly 0.026 eV.", "At a charge of +2, it has 6 O at 1.96 to 2.14 Å, where In had 6 O at 2.14 to 2.23 Å.", "Where Nb has a partly filled d or f shell, its levels are less sure, since r²SCAN misplaces such a shell. No run was made at a negative charge, since the search stops where PBEsol shows no level of the defect's own for more electrons, so such a state isn't ruled out.", "O₂ is taken as no richer than at 1000 K and 1 bar, and all else is at 0 K.", "HSE06 often makes so wide a gap too narrow, by a few tenths of an eV or, in the widest, by over 2 eV, so levels may lie further from one edge or both than is given, and one just inside the true gap may be missed. The edges' error also passes into the formation energies of charged states, and of those with a shallow or localised carrier.", "The chemical potentials rest on energies at 0 K in r²SCAN, by our DFT code, of the elements, the host and any competing phases, each relaxed within its symmetry and searched for lower magnetic states in small cells. Those phases were picked from lists of known and predicted crystals by earlier calculations and learned potentials' estimates, so one may have been missed. Unmeasured cells that seem to be only the host with a little of the guest weren't counted.", "The potentials depend on a compound of which our lists have no measured structure. If it isn't really so stable, the defect would usually cost less."], "on HSE06": ["Our DFT code then relaxed the perfect cell and two of the defect's structures in HSE06, on the same lattice. The perfect cell's atoms hardly moved. The valence-band top and the gap of 2.61 eV are HSE06's by our DFT code for the crystal's own cell, whose atoms were relaxed likewise, but on a k-mesh and with its symmetry kept. That hardly changed the gap.", "At each structure's end our DFT code searched for a lower electronic state, with the net spin free. The atoms were held in that search, so it can miss a state that is lower only once they have moved. For the states that count it found none more than 0.03 eV lower.", "With r²SCAN, VASP also relaxed the states that are stable or nearly so in a larger supercell, of 160 atoms whose images lie 14.4 Å apart, and corrected them likewise. That changed their energies by −0.02 eV at +2. HSE06 wasn't run in that cell, and its energies at those charges are given the same changes. Any other charge takes the change of the nearest one that was repeated.", "As the Fermi level rises through the gap, the defect's charge goes from +2 to +1, then 0. (+2/+1) is shallow: no deeper state of its electron was found, and a hydrogen-like model with a calculated band mass of 0.21 free-electron masses binds it by roughly 0.1 eV. (+1/0) is shallow: no deeper state of its electron was found, and a hydrogen-like model with a calculated band mass of 0.21 free-electron masses binds it by roughly 0.026 eV. No negative state was found to be stable in the gap.", "Counting from the valence-band top, the study from r²SCAN's energies, in the same gap, has (+2/+1) shallow, about 0.1 eV from the conduction-band bottom by a hydrogen-like model; (+1/0) shallow, about 0.026 eV from the conduction-band bottom by a hydrogen-like model.", "At a charge of +2, it has 6 O at 1.94 to 2.14 Å, where In had 6 O at 2.14 to 2.23 Å.", "In HSE06 some of the charge is in a band at a charge of +1, so that state is left out.", "The defect's own relaxation in HSE06 gained 0.02 eV at +2.", "Where Nb has a partly filled d or f shell, its levels are less sure, since its starting structures and spins come from semilocal functionals, and a hybrid too can misplace such a shell. No run was made at a negative charge, since the search stops where PBEsol shows no level of the defect's own for more electrons, so such a state isn't ruled out.", "These further numbers aren't settled. A state at a charge of +1 isn't counted, since some of the charge is in a band. If it is counted, then by HSE06's own states, at +2 and +1, (+2/+1) lies 0.37 eV inside the conduction band. The energy of so spread an electron depends on the cell. At its one k-point, the perfect crystal's lowest empty level lies 0.93 eV above the conduction-band bottom, and the electron gains up to 0.12 eV by exchange with itself.", "A shallow level's depth isn't the hybrid's own, since the model takes the mass and permittivity that the study in r²SCAN used. HSE06 often makes so wide a gap too narrow, by a few tenths of an eV or, in the widest, by over 2 eV, so levels may lie further from one edge or both than is given, and one just inside the true gap may be missed."], "on DD-RSH-CAM": ["Our DFT code then relaxed the perfect cell and two of the defect's structures in DD-RSH-CAM, on the same lattice. The perfect cell's atoms moved by up to 0.01 Å, which gained 0.03 eV, and the defect's structures were given the same moves beforehand. The valence-band top and the gap of 3.68 eV are DD-RSH-CAM's by our DFT code for the crystal's own cell, whose atoms were relaxed likewise, but on a k-mesh and with its symmetry kept. That hardly changed the gap. DD-RSH-CAM's share of exact exchange falls from 100% at short range to 23% at long range, which is the inverse of the crystal's electronic permittivity, and is half way between at 0.3 Å.", "At each structure's end our DFT code searched for a lower electronic state, with the net spin free. The atoms were held in that search, so it can miss a state that is lower only once they have moved. For the states that count it found none more than 0.03 eV lower.", "With r²SCAN, VASP also relaxed the states that are stable or nearly so in a larger supercell, of 160 atoms whose images lie 14.4 Å apart, and corrected them likewise. That changed their energies by −0.02 eV at +2. DD-RSH-CAM wasn't run in that cell, and its energies at those charges are given the same changes. Any other charge takes the change of the nearest one that was repeated.", "As the Fermi level rises through the gap, the defect's charge goes from +2 to +1, then 0. (+2/+1) is shallow: no deeper state of its electron was found, and a hydrogen-like model with a calculated band mass of 0.21 free-electron masses binds it by roughly 0.1 eV. (+1/0) is shallow: no deeper state of its electron was found, and a hydrogen-like model with a calculated band mass of 0.21 free-electron masses binds it by roughly 0.026 eV. No negative state was found to be stable in the gap.", "Counting from the valence-band top, the study from r²SCAN's energies, in HSE06's gap of 2.6 eV, has (+2/+1) shallow, about 0.1 eV from the conduction-band bottom by a hydrogen-like model; (+1/0) shallow, about 0.026 eV from the conduction-band bottom by a hydrogen-like model.", "At a charge of +2, it has 6 O at 1.93 to 2.12 Å, where In had 6 O at 2.14 to 2.22 Å.", "In DD-RSH-CAM some of the charge is in a band at a charge of +1, so that state is left out.", "The defect's own relaxation in DD-RSH-CAM gained 0.04 eV at +2.", "Where Nb has a partly filled d or f shell, its levels are less sure, since its starting structures and spins come from semilocal functionals, and a hybrid too can misplace such a shell. No run was made at a negative charge, since the search stops where PBEsol shows no level of the defect's own for more electrons, so such a state isn't ruled out.", "These further numbers aren't settled. A state at a charge of +1 isn't counted, since some of the charge is in a band. If it is counted, then by DD-RSH-CAM's own states, at +2 and +1, (+2/+1) lies 0.12 eV inside the conduction band. The energy of so spread an electron depends on the cell. At its one k-point, the perfect crystal's lowest empty level lies 0.96 eV above the conduction-band bottom, and the electron gains up to 0.41 eV by exchange with itself.", "A shallow level's depth isn't the hybrid's own, since the model takes the mass and permittivity that the study in r²SCAN used. In our tests on oxides of Zn, Cd or main-group metals, DD-RSH-CAM's gap was usually wider than the measured one, in nine of them by 0.7 eV on average. So this gap may be too wide, and levels may lie nearer one edge or both than is given."]}, "run_times": ["HSE06 single point, with a search for lower states, in our DFT code (80 atoms): 14 s on one H100.", "HSE06 relaxation, with a search for lower states, in our DFT code, 3 runs (80 atoms): 13 to 23 s each on one H200.", "HSE06 band edges of the host in our DFT code (40 atoms): 54 s on 16 vCPUs (AMD EPYC).", "HSE06 relaxation of the host's own cell in our DFT code (40 atoms): 105 s on 8 vCPUs (AMD EPYC).", "HSE06 band edges of the host in our DFT code (40 atoms): 225 s on 8 vCPUs (Intel Xeon).", "DD-RSH-CAM single point, with a search for lower states, in our DFT code (80 atoms): 454 s on 8 vCPUs (AMD EPYC).", "DD-RSH-CAM relaxation, with a search for lower states, in our DFT code (80 atoms): 398 s on 8 vCPUs (AMD EPYC).", "DD-RSH-CAM band edges of the host in our DFT code (40 atoms): 102 s on 16 vCPUs (AMD EPYC).", "DD-RSH-CAM relaxation of the host's own cell in our DFT code (40 atoms): 226 s on 8 vCPUs (Intel Xeon).", "DD-RSH-CAM band edges of the host in our DFT code (40 atoms): 318 s on 8 vCPUs (AMD EPYC).", "DD-RSH-CAM relaxation, with a search for lower states, in our DFT code, 2 runs (80 atoms): 25 to 33 s each on one H200.", "HSE06 single point of a reference in our DFT code, 2 runs (1 atoms): 20 to 26 s each on 8 vCPUs (AMD EPYC).", "r²SCAN single point, with a search for lower states, in our DFT code, 2 runs (80 atoms): 42 to 49 s each on 8 vCPUs (AMD EPYC).", "r²SCAN single point of a reference in our DFT code, 2 runs (1 atoms): 4 to 5 s each on 8 vCPUs (AMD EPYC)."]}